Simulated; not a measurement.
{"formula": "Na2TlBiBr6", "space_group": "R3", "property": "effective masses", "method": {"name": "r²SCAN+rVV10 without spin–orbit coupling or phonons, as the bare bands' conductivity masses, averaged over each edge's carriers at 300 K", "program": "The DFT code and BoltzTraP2 26.3.1", "known_error": "Without spin–orbit coupling, masses in compounds of Tl, Pb, Bi, Po or At can be far off, and in our tests on two lead chalcogenides were about four times the measured ones or more."}, "notes": ["A carrier's mass is the harmonic mean over directions.", "The distance to the next band is the least at one k-point, among the states within 0.1 eV of the edge.", "Spin–orbit coupling on its heavy atoms can change the masses markedly.", "Coordinates of k are in the reciprocal axes of the conventional cell.", "The remaining notes are on the crystal's structure and ground state.", "Without spin–orbit coupling, the gap in r²SCAN+rVV10 of a compound of Pb, Bi or Po can be far wider than the real one, as it is in PbTe and Bi₂Te₃.", "With spin–orbit coupling a gap in r²SCAN+rVV10 is usually too narrow, so it needn't be nearer the real one than the gap without."], "structure": {"cell": {"a": 7.489, "c": 20.328}, "sites": [["Na", "3a", 0, 0, 0], ["Na", "3a", 0, 0, 0.4824], ["Tl", "3a", 0, 0, 0.1952], ["Bi", "3a", 0, 0, 0.6749], ["Br", "9b", -0.0043, 0.3393, 0.4148], ["Br", "9b", 0.0152, 0.6076, 0.2518]], "relaxed_in": "r²SCAN+rVV10", "starting_structure": "a calculated one from the Alexandria database"}, "values": {"electron_mass_mₑ": 1.8, "electron_masses_by_direction_mₑ": {"in the ab plane": 1.8, "along c": 1.7}, "electron_density_of_states_mass_mₑ": 7.8, "effective_density_of_conduction_states_at_300_K_per_cm3": 5.5e+20, "conduction_bottom_at": "near k = (0, 0.32, 0.43)", "distance_to_the_next_conduction_band_eV": 0.0, "hole_mass_mₑ": 1.2, "hole_masses_by_direction_mₑ": {"in the ab plane": 1.1, "along c": 1.3}, "hole_density_of_states_mass_mₑ": 1.1, "effective_density_of_valence_states_at_300_K_per_cm3": 2.9e+19, "valence_top_at": "Γ", "distance_to_the_next_valence_band_eV": 0.59}, "ground_state": {"method": "r²SCAN+rVV10", "program": "dft", "energy_above_hull_meV_per_atom": 33, "magnetic_order": "none"}, "run_times": {"this_property": ["r²SCAN+rVV10 single point with band energies, 2 runs (10 atoms, 3×3×3 k-mesh): 4 s (bands at 1 k-point) and 12 s (bands at 35 k-points) on 4 vCPUs (AMD EPYC).", "r²SCAN+rVV10 single point with band energies, 4 runs (10 atoms, 3×3×3 k-mesh): from 12 s (bands at 267 k-points) to 26 s (bands at 320 k-points) on 16 vCPUs (AMD EPYC), summing to 68 s.", "BoltzTraP2, band interpolation and Boltzmann transport (10 atoms, 4 bands, 535 irreducible k-points): 4 s on 4 vCPUs (AMD EPYC).", "Together these used 19 vCPU-minutes."]}}